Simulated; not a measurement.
{"formula": "RhTi2Te4", "space_group": "C2/m", "property": "Bader charges", "method": {"name": "r²SCAN, with Bader's analysis of the density", "program": "our DFT code", "known_error": "In our tests on over 100 crystals, our DFT code's and VASP's mean charges of an element differed by 0.01 e in the median, and by about 0.3 e at most, in perchlorates, where our DFT code's match a calculation with all the electrons."}, "notes": ["Sites are numbered by element in the order of the structure's list, and are given only where an element's atoms differ by 0.05 e or more.", "A Bader charge is not an oxidation state: in a salt it's usually smaller, and in an alloy it also counts how the atoms share the space.", "Our own script averages the atoms' charges, and gives any maximum of the density on a bond between two like atoms of a non-metal or metalloid to those atoms.", "Electrons between the atoms, as in an electride, count as an atom's unless the density has a maximum there.", "The values leave out spin–orbit coupling."], "caution": "The crystal's structure or ground state is in some doubt; see the notes after the results.", "values": {"mean_charges_e": {"Rh": -0.15, "Ti": 1.39, "Te": -0.66}, "charges_of_unlike_sites_e": {"Te1": -0.73, "Te2": -0.59}, "mean_basin_volumes_Å3": {"Rh": 17.8, "Ti": 11.5, "Te": 31.2}}, "structure": {"cell": {"a": 14.064, "b": 3.887, "c": 6.796, "beta": 117.07}, "sites": [["Rh", "2a", 0, 0, 0], ["Ti", "4i", 0.2543, 0, 0.2862], ["Te", "4i", 0.1085, 0, 0.4469], ["Te", "4i", 0.3709, 0, 0.0306]], "relaxed_in": "r²SCAN", "starting_structure": "a calculated one from the Open Quantum Materials Database"}, "ground_state": {"method": "r²SCAN", "program": "our DFT code", "energy_above_hull_meV_per_atom": 59, "magnetic_order": "antiferromagnetic"}, "notes_on_the_results": {"notes": ["The remaining notes are on the crystal's structure and ground state.", "Only some starts reach its moments, and DFT often gives such a metal moments that the real one lacks, so this one's may not be real."]}, "run_times": {"this_property": ["Our DFT code, r²SCAN single point with Bader charges (14 atoms, 320 k-points, spin-polarised): 2.0 min on 16 vCPUs (Intel Xeon)."]}}